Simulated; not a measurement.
{"formula": "LiZnPO4", "space_group": "Cc", "property": "relaxed structure and ground state", "method": {"name": "r²SCAN+rVV10", "program": "dft", "in_general": "The crystal is relaxed with density functional theory in a plane-wave PAW code, using r²SCAN+rVV10, with spin. That is r²SCAN, a meta-GGA functional, with the nonlocal rVV10 term for dispersion forces. DFT starts from a learned potential's guess (PET-MAD or PET-OMat) where that lies near the starting structure, and from the starting structure too where the guess goes far. A few collinear magnetic orders are tried wherever a moment survives, and the relaxation keeps the starting symmetry unless such an order lowers it. All this is at 0 K, for perfectly ordered crystals, without zero-point energy, spin–orbit coupling or a Hubbard U."}, "structure": {"cell": {"a": 17.171, "b": 9.682, "c": 16.95, "beta": 111.13}, "sites": [["Li", "4a", 0, 0.0362, 0], ["Li", "4a", 0.027, 0.4342, 0.4983], ["Li", "4a", 0.0366, 0.3223, 0.7477], ["Li", "4a", 0.068, 0.2087, 0.2488], ["Li", "4a", 0.2465, 0.2895, 0.9988], ["Li", "4a", 0.2805, 0.1884, 0.4985], ["Li", "4a", 0.2871, 0.0731, 0.7483], ["Li", "4a", 0.3173, 0.458, 0.2491], ["Zn", "4a", 0.1207, 0.2103, 0.6234], ["Zn", "4a", 0.1532, 0.3204, 0.1234], ["Zn", "4a", 0.1623, 0.4334, 0.3725], ["Zn", "4a", 0.1881, 0.0376, 0.8723], ["Zn", "4a", 0.3712, 0.039, 0.1227], ["Zn", "4a", 0.4025, 0.4268, 0.6237], ["Zn", "4a", 0.41, 0.3138, 0.8726], ["Zn", "4a", 0.4411, 0.2104, 0.3726], ["P", "4a", 0.1883, 0.0352, 0.0607], ["P", "4a", 0.2167, 0.4331, 0.5624], ["P", "4a", 0.2211, 0.3157, 0.8096], ["P", "4a", 0.2522, 0.213, 0.3112], ["P", "4a", 0.4362, 0.2864, 0.0604], ["P", "4a", 0.4683, 0.1836, 0.5624], ["P", "4a", 0.4729, 0.0664, 0.8091], ["P", "4a", 0.5003, 0.4648, 0.3112], ["O", "4a", 0.0139, 0.1918, 0.8251], ["O", "4a", 0.0149, 0.2463, 0.6384], ["O", "4a", 0.0443, 0.4115, 0.0786], ["O", "4a", 0.0521, 0.3463, 0.3255], ["O", "4a", 0.0776, 0.026, 0.2982], ["O", "4a", 0.1113, 0.0276, 0.5732], ["O", "4a", 0.1377, 0.3458, 0.5466], ["O", "4a", 0.1462, 0.4138, 0.7917], ["O", "4a", 0.1727, 0.2469, 0.2344], ["O", "4a", 0.1736, 0.1913, 0.0448], ["O", "4a", 0.202, 0.4767, 0.9831], ["O", "4a", 0.2053, 0.0301, 0.4855], ["O", "4a", 0.2063, 0.2172, 0.7343], ["O", "4a", 0.2316, 0.2248, 0.8877], ["O", "4a", 0.234, 0.4692, 0.1386], ["O", "4a", 0.2398, 0.2782, 0.3891], ["O", "4a", 0.2635, 0.0562, 0.3256], ["O", "4a", 0.2663, 0.0065, 0.1403], ["O", "4a", 0.2929, 0.3383, 0.5789], ["O", "4a", 0.3006, 0.4025, 0.8264], ["O", "4a", 0.3296, 0.2716, 0.2975], ["O", "4a", 0.3594, 0.224, 0.0735], ["O", "4a", 0.3891, 0.0959, 0.5454], ["O", "4a", 0.3974, 0.1632, 0.7915], ["O", "4a", 0.4212, 0.5035, 0.7337], ["O", "4a", 0.4237, 0.4432, 0.046], ["O", "4a", 0.4502, 0.2239, 0.9828], ["O", "4a", 0.4572, 0.0327, 0.2339], ["O", "4a", 0.4559, 0.2774, 0.4853], ["O", "4a", 0.4855, 0.0233, 0.3883], ["O", "4a", 0.4856, 0.4714, 0.8882], ["O", "4a", 0.4839, 0.2788, 0.6396]], "relaxed_in": "r²SCAN+rVV10", "starting_structure": "a measured one from the Crystallography Open Database", "before_relaxation": {"space_group": "Cc", "cell": {"a": 17.266, "b": 9.738, "c": 17.092, "beta": 111.03}, "sites": [["Li", "4a", 0, 0.031, 0], ["Li", "4a", 0.0293, 0.44, 0.4989], ["Li", "4a", 0.0356, 0.319, 0.7464], ["Li", "4a", 0.0679, 0.215, 0.2484], ["Li", "4a", 0.2471, 0.285, 0.9992], ["Li", "4a", 0.2838, 0.191, 0.4938], ["Li", "4a", 0.2854, 0.071, 0.7476], ["Li", "4a", 0.3157, 0.46, 0.2483], ["Zn", "4a", 0.1221, 0.2136, 0.6281], ["Zn", "4a", 0.1544, 0.3172, 0.1271], ["Zn", "4a", 0.1615, 0.4375, 0.3762], ["Zn", "4a", 0.187, 0.0344, 0.8756], ["Zn", "4a", 0.3726, 0.036, 0.1266], ["Zn", "4a", 0.4036, 0.4303, 0.6276], ["Zn", "4a", 0.4088, 0.3107, 0.8759], ["Zn", "4a", 0.4402, 0.2149, 0.3765], ["P", "4a", 0.1895, 0.0307, 0.0626], ["P", "4a", 0.2177, 0.4367, 0.5641], ["P", "4a", 0.2205, 0.3113, 0.8123], ["P", "4a", 0.2504, 0.2164, 0.3139], ["P", "4a", 0.4376, 0.283, 0.0622], ["P", "4a", 0.4686, 0.188, 0.5646], ["P", "4a", 0.4713, 0.0624, 0.8121], ["P", "4a", 0.4988, 0.4687, 0.3136], ["O", "4a", 0.0114, 0.1869, 0.8271], ["O", "4a", 0.0153, 0.2495, 0.6387], ["O", "4a", 0.0448, 0.4043, 0.0798], ["O", "4a", 0.0503, 0.352, 0.3279], ["O", "4a", 0.0768, 0.0291, 0.3028], ["O", "4a", 0.1136, 0.0322, 0.5742], ["O", "4a", 0.1401, 0.3489, 0.5498], ["O", "4a", 0.1464, 0.4101, 0.7956], ["O", "4a", 0.1727, 0.2503, 0.2373], ["O", "4a", 0.1744, 0.1859, 0.0493], ["O", "4a", 0.2001, 0.472, 0.9823], ["O", "4a", 0.2051, 0.033, 0.4848], ["O", "4a", 0.2047, 0.2149, 0.737], ["O", "4a", 0.2314, 0.217, 0.8909], ["O", "4a", 0.2351, 0.465, 0.1395], ["O", "4a", 0.2383, 0.283, 0.3922], ["O", "4a", 0.2611, 0.0607, 0.3275], ["O", "4a", 0.2669, 0.0009, 0.141], ["O", "4a", 0.2934, 0.3449, 0.5796], ["O", "4a", 0.2993, 0.397, 0.8293], ["O", "4a", 0.328, 0.2743, 0.3016], ["O", "4a", 0.361, 0.2195, 0.0747], ["O", "4a", 0.391, 0.1002, 0.5491], ["O", "4a", 0.3967, 0.1595, 0.7953], ["O", "4a", 0.4207, 0.4997, 0.7369], ["O", "4a", 0.4252, 0.4388, 0.0495], ["O", "4a", 0.453, 0.226, 0.9884], ["O", "4a", 0.4561, 0.0346, 0.237], ["O", "4a", 0.4561, 0.277, 0.4912], ["O", "4a", 0.4825, 0.024, 0.3884], ["O", "4a", 0.4821, 0.473, 0.888], ["O", "4a", 0.4835, 0.2826, 0.6402]]}}, "values": {"volume_Å3_per_atom": 11.73, "density_g_per_cm3": 3.38, "formation_energy_eV_per_atom": -2.357, "cohesive_energy_eV_per_atom": 4.96, "band_gap_eV": 4.95, "least_direct_gap_eV": 4.99, "magnetic_order": "none"}, "measured": ["The calculation began from the structure of COD 1529902 (Comptes Rendus Hebdomadaires des Seances de l'Academie des Sciences, Serie C, Sciences Chimiques (1966-) 309 199 1989)."], "notes_on_the_results": {"notes": ["Relaxed LiZnPO₄: space group Cc, 112 atoms in the primitive cell, 11.73 Å³ per atom, 3.38 g/cm³", "Neighbours: Li1, Li2, Li5, Li6 and Li8 have 4 O at 1.91 to 2.00 Å [LiO₄ tetrahedron, angles 99 to 129°]. Li3, Li4 and Li7 have 4 O at 1.90 to 1.97 Å [LiO₄ tetrahedron, angles 103 to 116°]. Zn1, Zn2, Zn3, Zn4, Zn5, Zn6, Zn7 and Zn8 have 4 O at 1.92 to 1.97 Å [ZnO₄ tetrahedron, angles 100 to 128°]. P1, P2, P3, P4, P5, P6, P7 and P8 have 4 O at 1.54 to 1.55 Å. O1, O2, O3, O4, O5, O6, O7, O8, O9, O10, O11, O12, O13, O14, O15, O16, O17, O18, O19, O20, O21, O22, O23, O24, O25, O26, O27, O28, O29, O30, O31 and O32 have 1 P at 1.54 to 1.55 Å, 1 Li at 1.90 to 2.00 Å and 1 Zn at 1.92 to 1.97 Å. The shortest Li–Zn distance is 3.05 Å.", "Formation energy: −2.357 eV per atom, from bcc Li (space group Im-3m), hcp Zn (space group P6_3/mmc), black P (space group Cmce; measured enthalpies usually start from red P or else from white P, which lies higher) and O₂ molecules.", "Magnetism: no moments survive from a start with parallel spins.", "Band gap (r²SCAN+rVV10): 4.95 eV, indirect, from a point near k = (0, 0.4, 0) to Γ. At their nearest, the two edges' k-points lie 0.26 Å⁻¹ apart. The least direct gap is 4.99 eV, at Γ. Here k is in the reciprocal axes of the conventional cell."]}, "run_times": {"this_calculation": ["The learned potential PET-MAD, first guess at the structure, which DFT may not use (112 atoms): 46 s on 4 vCPUs (AMD EPYC).", "r²SCAN+rVV10 single point, 2 runs (112 atoms): 76 s (15 k-points, spin-polarised) and 2.8 min (32 k-points) on 16 vCPUs.", "r²SCAN+rVV10 relaxation (112 atoms, 15 k-points, 6 steps): 81 s on 16 vCPUs (Intel Xeon).", "r²SCAN+rVV10 single point with band energies, 2 runs (112 atoms, 15 k-points): 1.9 min (bands at 21 k-points) and 2.7 min (bands at 41 k-points) on 16 vCPUs (Intel Xeon).", "Together these used 2.7 vCPU-hours."]}}